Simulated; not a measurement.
{"formula": "BaPtF6", "space_group": "R-3", "property": "effective masses", "method": {"name": "r²SCAN without spin–orbit coupling or phonons, as the bare bands' conductivity masses, averaged over each edge's carriers at 300 K", "program": "The DFT code and BoltzTraP2 26.3.1"}, "notes": ["A carrier's mass is the harmonic mean over directions.", "The distance to the next band is the least at one k-point, among the states within 0.1 eV of the edge.", "Spin–orbit coupling on its heavy atoms can change the masses markedly.", "Coordinates of k are in the reciprocal axes of the conventional cell.", "The remaining notes are on the crystal's structure and ground state.", "In our tests on compounds of Rh, Ir, Pd, Pt or Au with oxygen or a halogen, the gap in r²SCAN was typically 30 to 50% narrower than HSE06's, which may itself be too wide.", "With spin–orbit coupling a gap in r²SCAN is usually too narrow, so it needn't be nearer the real one than the gap without."], "caution": "Some of these results are doubtful; see the notes after them.", "values": {"electron_mass_mₑ": 4.2, "electron_masses_by_direction_mₑ": {"in the ab plane": 4.9, "along c": 3.3}, "electron_density_of_states_mass_mₑ": 15, "effective_density_of_conduction_states_at_300_K_per_cm3": 1.5e+21, "conduction_bottom_at": "Γ", "distance_to_the_next_conduction_band_eV": 0.0, "hole_mass_mₑ": 11, "hole_masses_by_direction_mₑ": {"in the ab plane": 10, "along c": 13}, "hole_density_of_states_mass_mₑ": 25, "effective_density_of_valence_states_at_300_K_per_cm3": 3.2e+21, "valence_top_at": "zone-boundary point k = (0.5, 0.5, 0)", "distance_to_the_next_valence_band_eV": 0.0}, "structure": {"cell": {"a": 7.376, "c": 7.245}, "sites": [["Ba", "3a", 0, 0, 0], ["Pt", "3b", 0, 0, 0.5], ["F", "18f", 0.0651, 0.231, 0.6673]], "relaxed_in": "r²SCAN", "starting_structure": "a calculated one, made by putting other elements into a structure from the Materials Project or the Crystallography Open Database and relaxing it with the learned potential PET-OMat"}, "ground_state": {"method": "r²SCAN", "program": "dft", "energy_above_hull_meV_per_atom": 0, "magnetic_order": "none"}, "notes_on_the_results": {"notes": ["Two bands meet at the conduction bottom, to within 5 meV."], "on_the_method": {"known_error": "We have no test on bands as narrow as its electrons' and holes', whose masses depend strongly on the functional, and whose real carriers often hop as small polarons."}}, "run_times": {"this_property": ["r²SCAN single point with band energies, 2 runs (8 atoms, 100 k-points): 4 s (bands at 2 k-points) and 8 s (bands at 96 k-points) on 4 vCPUs (AMD EPYC).", "r²SCAN single point with band energies, 4 runs (8 atoms, 100 k-points): from 7 s (bands at 320 k-points) to 10 s (bands at 297 k-points) on 16 vCPUs (AMD EPYC), summing to 34 s.", "BoltzTraP2, band interpolation and Boltzmann transport (8 atoms, 5 bands, 618 irreducible k-points): 11 s on 4 vCPUs (AMD EPYC).", "Together these used 11 vCPU-minutes."]}}